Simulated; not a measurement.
{"formula": "RbBe2F5", "space_group": "C2", "property": "spin–orbit splittings at the band edges", "method": {"name": "r²SCAN with spin–orbit coupling", "program": "dft", "known_error": "In our tests on 11 semiconductors with no atom heavier than tellurium, r²SCAN's split-off energies were typically 5% under the measured ones (in Carrier and Wei, arXiv:cond-mat/0403409), while its gaps are usually too narrow, and its spin splittings have had only one test against measurement (Sakano et al., arXiv:1205.3005)."}, "notes": ["The bands, and so the gap, were made self-consistent with spin–orbit coupling, with no atom moved.", "Coordinates of k are in the reciprocal axes of the conventional cell.", "The remaining notes are on the crystal's structure and ground state.", "The gap of a halide in r²SCAN is typically 25 to 35% too narrow, by our tests."], "values": {"r²SCAN_gap_without_the_coupling_eV": 8.22, "r²SCAN_gap_with_the_coupling_eV": 8.21, "valence_top_at": "near k = (0.22, 0, 0.14)", "conduction_bottom_at": "Γ", "valence_spin_splitting_meV": 26, "conduction_spin_splitting_meV": 0, "conduction_spin_splitting_coefficient_α_eV_Å": "under 0.05"}, "structure": {"cell": {"a": 8.184, "b": 4.474, "c": 6.157, "beta": 94.76}, "sites": [["Rb", "2a", 0, 0, 0], ["Be", "4c", 0.1657, 0.5839, 0.5885], ["F", "2b", 0, 0.7378, 0.5], ["F", "4c", 0.1622, 0.4804, 0.8179], ["F", "4c", 0.1967, 0.3265, 0.4248]], "relaxed_in": "r²SCAN", "starting_structure": "a calculated one from the Materials Project"}, "ground_state": {"method": "r²SCAN", "program": "dft", "energy_above_hull_meV_per_atom": 0, "magnetic_order": "none"}, "notes_on_the_results": {"notes": ["Without the coupling, neither edge is a threefold level that lies clear of the other bands, so no split-off energy is given.", "Spins at the valence edge: the band's two branches lie 26 meV apart, with their spins along [0 0 1]. The edge is a valley away from the k-points at which time reversal makes them meet, so it has no linear coefficient. Of such points the band comes nearest to the edge at Γ, 16 meV lower, near which its branches part by 2αk, with α of 0.13 eV Å roughly along [1 0 3] and next to nothing across it.", "Spins at the conduction edge: the band's two branches lie within 1 meV of each other. Near Γ they have no splitting that is linear in k, or one with a coefficient under 0.05 eV Å.", "The remaining notes are on the crystal's structure and ground state.", "The crystal's relaxation began in space group P1 with 8 atoms in the primitive cell, and ended within 0.03 Å of the higher symmetry of space group C2."]}, "run_times": {"this_property": ["r²SCAN+SOC single point with band energies (8 atoms, 90 k-points, with a search for the band edges over many further k-points): 16 s on 16 vCPUs (AMD EPYC)."]}}